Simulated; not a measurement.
{"formula": "AuIn8Bi2", "space_group": "C2/m", "property": "plasma frequency and Fermi velocity", "method": {"name": "r²SCAN", "program": "The DFT code and BoltzTraP2 26.3.1", "known_error": "In our tests on 28 metals, its plasma frequencies missed the measured ones by 13% in the median and were mostly too high, most of all in the magnets Fe and FeSn, at 1.7 and 2.6 times the measured."}, "notes": ["BoltzTraP2 interpolated the bands from 11776 irreducible k-points. The sums over the Fermi surface are at 300 K, without spin–orbit coupling. The plasma frequency is Drude's, unscreened. All electrons are taken to have one mean free path λ, which isn't calculated. Correlations that make electrons heavier are left out."], "caution": "The crystal's structure or ground state is in some doubt; see the notes after the results.", "values": {"plasma_frequency_eV": 4.53, "rms_fermi_velocity_1e5_m_per_s": 7.42, "resistivity_times_mean_free_path_1e-16_ohm_m2": 19.5, "lowest_plasma_frequency_eV": 3.15, "highest_plasma_frequency_eV": 5.15, "resistivity_times_mean_free_path_along_best_axis_1e-16_ohm_m2": 15.1, "resistivity_times_mean_free_path_along_worst_axis_1e-16_ohm_m2": 34.3}, "structure": {"cell": {"a": 18.628, "b": 4.562, "c": 7.598, "beta": 101.95}, "sites": [["Au", "2a", 0, 0, 0], ["In", "4i", 0.1233, 0, 0.8466], ["In", "4i", 0.137, 0, 0.2767], ["In", "4i", 0.2855, 0, 0.8829], ["In", "4i", 0.4962, 0, 0.7627], ["Bi", "4i", 0.3641, 0, 0.4277]], "relaxed_in": "r²SCAN", "starting_structure": "a calculated one from the Alexandria database"}, "ground_state": {"method": "r²SCAN", "program": "dft", "energy_above_hull_meV_per_atom": 79, "magnetic_order": "none"}, "notes_on_the_results": {"notes": ["The plasma frequency is 5.15 eV at 2° from c, 5.02 along b and 3.15 at 2° from the normal to the bc plane, with a root mean square of 4.53. On their own k-mesh, these sums have 0.41 states per eV and atom at the Fermi level.", "The resistivity times λ is 15.1 × 10⁻¹⁶ Ω m² at 2° from c, 17.1 along b and 34.3 at 2° from the normal to the bc plane, with a harmonic mean of 19.5.", "The remaining notes are on the crystal's structure and ground state.", "Started from a learned potential's guess instead, DFT relaxes the crystal into another form, with space group Immm and 28.10 Å³ per atom, which is 4 meV per atom lower."]}, "run_times": {"this_property": ["r²SCAN single point with band energies, 19 runs (11 atoms, 162 k-points): from 14 s (bands at 69 k-points) to 70 s (bands at 1,315 k-points) on 16 vCPUs, summing to 14 min.", "BoltzTraP2, band interpolation and Boltzmann transport, 4 runs (11 atoms): from 4 s (6 bands, 69 irreducible k-points) to 14 s (8 bands, 1,453 irreducible k-points) on 4 vCPUs (Intel Xeon), summing to 33 s.", "BoltzTraP2, band interpolation and Boltzmann transport, 2 runs (11 atoms, 8 bands): 45 s (3,946 irreducible k-points) and 6.9 min (11,776 irreducible k-points) on 32 vCPUs (AMD EPYC).", "Together these used 7.9 vCPU-hours."]}}